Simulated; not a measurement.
{"property": "capture of carriers at a defect's level", "host": "bixbyite In₂O₃", "formula": "In2O3", "space_group": "Ia-3", "defect": "Mg on a site of In next to Zn on a site of In", "symbol": "Mg_In–Zn_In", "level": "(-1/-2)", "lies_on": "site 1 of In's 2 kinds (6 O at a mean 2.18 Å in the crystal) and site 2 of In's 2 kinds (6 O at a mean 2.19 Å in the crystal)", "method": "Every value is calculated by DFT, and not measured, in our plane-wave PAW DFT code. Each is under its method's name: the screened hybrid HSE06; DD-r²SCAN, which is r²SCAN with a share of 1/ε∞ = 0.232 of unscreened exact exchange; the middle-range hybrid HISS; or plain r²SCAN, whose gap is too narrow. The cell has 160 sites, on r²SCAN's lattice, with one mean-value k-point and smooth cutoffs centred on 510 eV (HSE06 and HISS) and 540 eV (DD-r²SCAN and r²SCAN). Each charge's start came from a search of many sites, shapes and spins in r²SCAN and HSE06, on an earlier build. HSE06 relaxed those starts. To find two states that a downhill path joins, one charge's structure is then given the other charge and relaxed. Each method relaxed both states at those spins, and followed each along the line through the minima, with closed shells kept unpolarised. Lower electronic states were searched for at both minima's structures, and not at the other points. The points take a looser SCF tolerance than the default, which moved a test's energy by under 0.2 meV. Where the carrier leaves its orbital on the defect, the difference of the two curves is extended as a straight line. Levels have Kumagai and Oba's correction (Phys. Rev. B 89, 195205), and count from that method's own band edges. The ions beyond the cell are added, as a second vibration that a point charge displaces, to the relaxation energies, Huang–Rhys factors, light, barriers and cross-sections. Cross-sections follow Alkauskas, Yan and Van de Walle (Phys. Rev. B 90, 075202), on each method's anharmonic curves. All take HSE06's electron–phonon coupling with the bands within 26 meV of the edge, uncorrected for the cell's charge, and a point charge's Sommerfeld factor at HSE06's harmonic mean mass. That analysis is by our own code. There is no spin–orbit coupling, dispersion term, vibrational entropy or narrowing of the gap by vibrations.", "lab_check": {"result": "This kind missed most of the marks that were set before it was compared with measurements. Only its levels passed. The figures are HSE06's, mostly for Si, Ge and GaN, and no gate oxide or silicon nitride was checked.", "levels": "Passed in HSE06 and DD-r²SCAN, and missed in the other two. 55 of 57 were found, and missed by 0.13 eV on average (10% of the gap), and by up to 0.67. DD-r²SCAN's missed by 0.13, HISS's by 0.18 and r²SCAN's by 0.28. Differences within a host missed by 0.14 eV, which is 90% of their mean size, though those over 0.2 eV had the right sign in 93% of pairs. The only three in oxides (Ga₂O₃ and ZnO) were all about 0.4 eV too shallow (34 to 71% of their depth). HSE06's gaps of GaN and AlN are 8% too narrow, and the other hybrids' 5 to 16% too wide. Oxides' gaps may be further off.", "relaxation_energies": "Missed. 20 were too large by 0.17 eV on average (53% of the measured mean), as an offset and not a factor, and the other hybrids' were larger still. In GaN about 0.07 eV of that comes from how the measured ones are defined. Changes within a host were good to 28%, and those over 0.1 eV had the right sign in 96% of pairs. Ten phonon energies were 37% too low, largely as they leave out the ions beyond the cell.", "light": "Missed. All 16 energies were too low, by 0.45 eV on average (17%; DD-r²SCAN's missed by 12% and HISS's by 11%) and by up to 1.3 in ZnO, though changes over 0.2 eV within a host all had the right sign. Ten widths in GaN were within 11% on average, but their order was unreliable.", "cross_sections": "Missed badly. 30 of 44 got a value. The 16 that release under three times their relaxation energy were off by a median factor of 10, and by up to 10⁵. The other 14 were off by a median factor of about 6,000, and by up to 10¹⁰ or more, nearly all too low, as were all 7 at attractive centres.", "barriers": "Missed. The cross-sections' own had a value for only 11, which missed by 0.02 eV on average, or as much as their size. Of the 16 classical barriers on the curves, 8 were under 0.1 eV, and the rest were 0.12 to 2.3 eV. So a high barrier or a small cross-section here doesn't show that the real capture is slow."}, "known_error": "A random sample, of 69 levels of 25 defects, was repeated in HSE06 in a cell about twice as large, at one k-point. In gaps over 2 eV the levels moved by 0.3% of the gap on average, the relaxation energies by 1.5% of their mean and the barriers by 5% of theirs. In narrower gaps those were 1.3%, 7% and 27%, the last mostly in a few cases. Cross-sections typically moved under twofold, but at worst by over 10⁵ (in Ge). By the later, fuller set of those repeats, about one in nine distances between the minima, and one in seven Huang–Rhys factors, moved by 10% or more. Searching 26 crossings in all coordinates changed their barriers by about 20% of their mean, and lowered 5 by over 0.1 eV. In a small cell, VASP's HSE06 repeated 172 sums of the two relaxation energies to 0.3% of their mean in the wider gaps, and to 0.5% in the narrower. In one more it ended in another electronic state, and was 55% higher. A barrier that rests on an extended curve is rough. Searching 61 defects again, with three times the random moves, found a lower state at 7 of their 183 stable charges (4%).", "definitions": "Q is the mass-weighted distance along the straight line from the higher charge's minimum (x = 0) to the lower's (x = 1). A charge's relaxation energy is its energy at the other's structure above its own minimum. Its phonon energy is from the cell's curvature along Q about that minimum, and its Huang–Rhys factor counts the phonons in its relaxation. A barrier on the curves is the least classical energy at which the two states meet, with the carrier at its band's edge. Tunnelling or a crossing off the line can make a real activation energy far lower, and a repulsive centre's field adds to it. Marcus's is (released − λ)²/4λ, for the mean relaxation energy λ, where the two are within twofold. A capture is inverted if it releases more than the final charge's relaxation energy. Light's energies are vertical ones, between the level and that band's edge. They're given where they lie in the gap and both charges keep the carrier on the defect, and don't show that it glows. A width is at half height, for a Gaussian. It takes one vibration along the line for all those in the cell, and so is narrower than they would give wherever soft and stiff ones both take part. A cross-section is for direct capture by many phonons alone, into one final structure, and is the coefficient over √(3kT/m), with the density-of-states mass. It leaves out capture through excited or hydrogen-like states, other vibrations, Auger capture and light, so a real one can be far larger. The carrier is taken to be in its band, though many oxides trap holes by themselves. A host's atom between the sites, with an empty site beside it, has sometimes just swung aside by about 1 Å, with its bonds whole. A small v is a vacancy.", "notes_with_values_in_HSE06_unless_they_name_another_method": ["In this host HSE06 traps a hole with no defect, about 0.12 eV from its band's edge. So a defect binds one only by as much as its level is deeper than that.", "Some of these results are doubtful; see the notes after them."], "band_gap_eV": {"HSE06": 2.6, "DD-r²SCAN": 3.52, "HISS": 3.55, "r²SCAN": 1.67}, "level_above_valence_band_eV": {"HSE06": 1.35, "DD-r²SCAN": 1.91, "HISS": 1.85, "r²SCAN": 0.95}, "distance_between_the_minima_u½Å": {"HSE06": 2.86, "DD-r²SCAN": 3.19, "HISS": 3.43, "r²SCAN": 1.51}, "longest_move_of_an_atom_Å": {"HSE06": 0.21, "DD-r²SCAN": 0.25, "HISS": 0.28, "r²SCAN": 0.12}, "part_of_each_relaxation_energy_from_ions_beyond_the_cell_eV": 0.22, "states": [{"charge": -1, "net_spin_μB": 1, "structure_in_HSE06": "One Mg lies on a 6-fold site of In, with 6 O at 2.12 to 2.20 Å. One Zn lies on a 6-fold site of In, with 6 O at 2.08 to 2.21 Å. Those two atoms are 3.96 Å apart.", "relaxation_energy_eV": {"HSE06": 0.72, "DD-r²SCAN": 0.92, "HISS": 1.15, "r²SCAN": 0.47}, "phonon_energy_meV": {"HSE06": 26, "DD-r²SCAN": 27, "HISS": 28, "r²SCAN": 32}, "Huang_Rhys_factor": {"HSE06": 22.0, "DD-r²SCAN": 29.0, "HISS": 36.0, "r²SCAN": 11.0}}, {"charge": -2, "net_spin_μB": 0, "structure_in_HSE06": "One Mg lies on a 6-fold site of In, with 6 O at 2.14 to 2.20 Å. One Zn lies on a 6-fold site of In, with 6 O at 2.04 to 2.33 Å. Those two atoms are 3.72 Å apart.", "relaxation_energy_eV": {"HSE06": 1.23, "DD-r²SCAN": 1.44, "HISS": 1.58, "r²SCAN": 0.56}, "phonon_energy_meV": {"HSE06": 35, "DD-r²SCAN": 36, "HISS": 36, "r²SCAN": 35}, "Huang_Rhys_factor": {"HSE06": 32.0, "DD-r²SCAN": 37.0, "HISS": 41.0, "r²SCAN": 13.0}}], "electron_capture": {"reaction": "Mg_In–Zn_In(-1) + e⁻ → Mg_In–Zn_In(-2)", "centre": "repulsive", "energy_released_eV": {"HSE06": 1.26, "DD-r²SCAN": 1.61, "HISS": 1.69, "r²SCAN": 0.72}, "barrier_on_the_curves_eV": {"HSE06": 0.0, "DD-r²SCAN": 0.0, "HISS": 0.0, "r²SCAN": 0.01}, "Marcus's_barrier_eV": {"HSE06": 0.02, "DD-r²SCAN": 0.04, "HISS": 0.02, "r²SCAN": 0.02}, "emitted_light_eV": {"DD-r²SCAN": 0.17, "HISS": 0.11, "r²SCAN": 0.16}, "absorbed_light_that_frees_the_carrier_eV": {"HSE06": 1.98, "DD-r²SCAN": 2.54, "HISS": 2.84, "r²SCAN": 1.19}, "direct_multiphonon_cross_section_at_300_K_cm²": {"HSE06": 5.2e-18, "DD-r²SCAN": 5.9e-18, "HISS": 7.1e-18, "r²SCAN": 1.8e-18}, "its_range_among_the_hybrids_in_decades": 0.1, "in_HSE06": {"coupling_eV_per_u½Å": 0.0041, "coupling_taken_at": "Mg_In–Zn_In(-2)", "Sommerfeld_factor_at_300_K": 0.035, "coefficient_at_300_K_cm³_per_s": 1.3e-10, "cross_section_cm²": {"150 K": 2.5e-18, "450 K": 6.4e-18}, "its_activation_energy_near_300_K_eV": 0.02}}, "hole_capture": {"reaction": "Mg_In–Zn_In(-2) + h⁺ → Mg_In–Zn_In(-1)", "centre": "attractive", "energy_released_eV": {"HSE06": 1.35, "DD-r²SCAN": 1.91, "HISS": 1.85, "r²SCAN": 0.95}, "barrier_rests_on_an_extended_curve_in": "DD-r²SCAN, HISS and r²SCAN", "barrier_on_the_curves_eV": {"DD-r²SCAN": "0.3 to 0.6, by where the extension begins"}, "Marcus's_barrier_eV": {"HSE06": 0.04, "DD-r²SCAN": 0.11, "HISS": 0.04, "r²SCAN": 0.09}, "emitted_light_eV": {"HSE06": 0.63, "DD-r²SCAN": 0.98, "HISS": 0.71, "r²SCAN": 0.47}, "its_width_at_0_K_eV": {"HSE06": 0.34, "DD-r²SCAN": 0.35, "r²SCAN": 0.34}, "absorbed_light_that_frees_the_carrier_eV": {"HSE06": 2.58, "DD-r²SCAN": 3.35, "HISS": 3.44, "r²SCAN": 1.51}, "doubts_on_the_cross_section": "With the coupling at Mg_In–Zn_In(-2) instead, HSE06 gives 4.6e-16 cm². A value over 8.5e-15 cm² passes what s-wave scattering allows at 300 K, so it only shows that the capture is very fast.", "direct_multiphonon_cross_section_at_300_K_cm²": {"HSE06": 3.4e-14, "HISS": 6.6e-13, "r²SCAN": 1.6e-13}, "its_range_among_the_hybrids_in_decades": 1.3, "in_HSE06": {"coupling_eV_per_u½Å": 0.048, "coupling_taken_at": "Mg_In–Zn_In(-1)", "Sommerfeld_factor_at_300_K": 65.0, "coefficient_at_300_K_cm³_per_s": 1.8e-07, "cross_section_cm²": {"150 K": 3.8e-14, "450 K": 4.7e-14}, "its_activation_energy_near_300_K_eV": 0.01}}, "agreement_between_methods": {"the_level_lies": {"in the gap's upper half": "HSE06, DD-r²SCAN, HISS and r²SCAN"}, "the_lower_barrier_on_the_curves_is": {"the electron's": "HSE06, HISS and r²SCAN"}, "the_electron's_capture_is": {"inverted": "HSE06, DD-r²SCAN, HISS and r²SCAN"}, "the_hole's_capture_is": {"inverted": "HSE06, DD-r²SCAN, HISS and r²SCAN"}, "range_of_λ_among_the_hybrids_as_percent_of_its_mean": 33}, "atoms_in_HSE06": {"orbital_that_takes_the_carrier": "By Löwdin's projections at x = 0.5 and one k-point, which can make like atoms differ, it has 52% on O7 (mostly p), 16% on O1 (mostly p) and 7% on O6 (mostly p), and 2% on the half of the atoms that is furthest from the defect.", "bonds_and_near_distances_that_change_most_Å_from_-1_to_-2": ["In2–O7 2.473 → 2.163", "O4–Zn1 2.146 → 2.325", "O7–Zn1 2.160 → 2.036", "In1–O7 2.257 → 2.146", "O2–Mg1 2.117 → 2.204", "O9–Zn1 2.183 → 2.269"], "columns": "atom | place at x = 0, in Å from the defect's middle | move to x = 1, in Å | moments at x = 0 and 1, in μB | Bader charges likewise", "nearest_atoms": ["Mg1 | 1.50 -0.01 1.29 | -0.08 0.05 -0.04 | 0.00 0.00 | 1.76 1.76", "Zn1 | -1.50 0.01 -1.29 | 0.16 0.05 0.06 | 0.01 0.00 | 1.38 1.37", "O1 | 0.10 -0.85 -2.30 | 0.00 -0.07 -0.08 | 0.13 0.00 | -1.25 -1.31", "O2 | 2.80 -0.92 2.69 | -0.01 0.01 0.00 | 0.00 0.00 | -1.38 -1.36", "O3 | 2.43 -1.36 -0.05 | -0.02 0.00 -0.01 | 0.00 0.00 | -1.37 -1.37", "O4 | -2.66 -1.37 -2.46 | -0.01 -0.02 -0.02 | 0.00 0.00 | -1.31 -1.31", "O5 | 0.06 -1.30 2.23 | -0.01 0.00 0.01 | 0.00 0.00 | -1.37 -1.37", "O6 | 0.48 1.45 2.51 | 0.02 0.01 0.11 | 0.05 0.00 | -1.35 -1.37", "O7 | 0.20 0.85 -0.26 | -0.10 0.13 0.12 | 0.72 0.00 | -0.92 -1.37", "O8 | 2.86 1.39 0.32 | 0.00 -0.01 0.01 | 0.00 0.00 | -1.36 -1.37", "O9 | -2.58 1.46 -0.06 | -0.09 0.02 0.01 | 0.01 0.00 | -1.30 -1.32", "O10 | -2.23 -1.31 0.31 | 0.01 0.00 -0.01 | 0.00 0.00 | -1.31 -1.31", "O11 | -2.23 1.40 -2.84 | 0.02 0.00 0.01 | 0.00 0.00 | -1.31 -1.31", "In1 | 1.50 2.57 -0.92 | -0.09 -0.06 0.04 | 0.00 0.00 | 1.97 1.96", "In2 | -1.13 2.23 1.30 | 0.07 -0.06 -0.06 | 0.01 0.00 | 1.95 1.96"]}, "curves_in_HSE06": {"columns": "x | Q in u½Å | the cell's energy in eV above its own minimum, of Mg_In–Zn_In(-1) | of Mg_In–Zn_In(-2). Brackets mark a point that the curve leaves out, as one charge's electrons are changing their state there or before it, and a dash one that wasn't obtained.", "points": ["-1.83 | -5.23 | 2.610 | –", "-1.36 | -3.89 | 1.408 | (4.645)", "-0.91 | -2.60 | 0.611 | 3.307", "-0.48 | -1.36 | 0.162 | 2.079", "0.00 | 0.00 | 0.000 | 1.011", "0.25 | 0.71 | 0.040 | 0.588", "0.50 | 1.43 | 0.150 | 0.271", "0.75 | 2.14 | 0.306 | 0.071", "1.00 | 2.86 | 0.499 | 0.000", "1.36 | 3.88 | 0.883 | 0.161", "1.68 | 4.80 | (1.397) | 0.629", "1.98 | 5.67 | – | 1.437", "2.28 | 6.51 | – | 2.648"]}, "host_crystal": {"primitive_cell_Å": ["5.0785 5.0785 5.0785", "5.0785 -5.0785 -5.0785", "-5.0785 5.0785 -5.0785"], "supercell_matrix": [[-1, 1, 0], [-1, -1, -2], [-1, -2, -1]], "nearest_image_Å": 14.4, "means_over_directions_in_r²SCAN": {"optical_permittivity": 4.31, "static_permittivity": 10.5, "mean_longitudinal_optical_phonon_meV": 70}, "masses_of_one_band_and_valley_in_HSE06": {"electron": {"density_of_states": 0.22, "harmonic_mean": 0.22}, "hole": {"density_of_states": 5.0, "harmonic_mean": 4.4}}}, "notes_on_the_results": {"notes_with_values_in_HSE06_unless_they_name_another_method": ["This Mg_In–Zn_In(-1) lies 0.08 eV above the lowest that was found at that charge, and so is metastable. The level between the two charges' lowest states is at 1.43 eV from the valence band's edge.", "Mg_In–Zn_In(-1) is never the lowest charge (a negative U), by at least 0.29 eV: 0 and -2 are equal at 1.72 eV from the valence band's edge, though their lowest states and its own aren't all on one kind of site.", "In the search for starts this pair at -2 lay above its separated parts at every Fermi level, so there it isn't bound, and would last only while they can't move.", "In HSE06 the carrier moves to other atoms on the way to the valence band, and the curves follow it. Its first orbital might give a lower barrier.", "In HISS the carrier changes its orbital on the defect between the minima. The curves keep to one orbital, so barriers beyond that change are less sure."]}, "run_times": ["HSE06 relaxation and search for lower electronic states in our DFT code, 4 runs (160 atoms): 23 to 74 s each on one H100.", "HSE06 in our DFT code: both charges' relaxations, the points of both curves, and the searches for lower electronic states (160 atoms): 267 s on one H100.", "HSE06 relaxation of the perfect supercell, and band edges in the primitive cell, in our DFT code (160 atoms): 18 s on one H200.", "HSE06 electron–phonon couplings with the band edges in our DFT code (160 atoms): 272 s on one H100.", "DD-r²SCAN in our DFT code: both charges' relaxations, the points of both curves, and the searches for lower electronic states (160 atoms): 333 s on one H100.", "DD-r²SCAN relaxation of the perfect supercell, and band edges in the primitive cell, in our DFT code (160 atoms): 17 s on one H100.", "HISS in our DFT code: both charges' relaxations, the points of both curves, and the searches for lower electronic states (160 atoms): 394 s on one H100.", "HISS relaxation of the perfect supercell, and band edges in the primitive cell, in our DFT code (160 atoms): 38 s on one H200.", "r²SCAN in our DFT code: both charges' relaxations, the points of both curves, and the searches for lower electronic states (160 atoms): 946 s on 32 vCPUs (Intel Xeon 6975P-C).", "r²SCAN relaxation of the perfect supercell, and band edges in the primitive cell, in our DFT code (160 atoms): 28 s on 32 vCPUs (AMD EPYC)."]}